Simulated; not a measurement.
{"formula": "Li2SrSnBr6", "space_group": "C2/c", "property": "orbital make-up of the electronic states", "method": {"name": "r²SCAN+rVV10, with Löwdin's projections of the states", "program": "our DFT code", "known_error": "In our tests on 61 crystals, our DFT code and VASP agreed within 0.05 eV on a centre and 1 point on a share nine times in ten, but another choice of orbitals often changes a share by 10 to 60% of itself, and typically moves a centre by 0.1 eV, or by 0.3 for an early metal's d and 0.7 for a metal's p."}, "notes": ["Our DFT code projects the states on free atoms' orbitals, made orthogonal by Löwdin's method, and our own script averages over energy, so counts and shares are approximate.", "A shell's centre is the mean energy of the middle 80% of its filled states, over all its element's atoms, and its marks are the means around their 10% and 90% points. Its count includes its share of the bonds, so a formally empty shell has one too.", "Energies are from the valence-band top, and states are counted down to −17 eV. A shell may have gaps between its marks, so its centre is a mean and needn't be a level. Weight in a distant band can pull a mark far out, and the centre too.", "The shares of the highest filled and the lowest empty state are means over any states that are degenerate with them. Those within 0.3 eV can differ, since a flatter band nearby can outweigh that state.", "The rest of the states lies in shells that aren't named, such as most elements' outer s, or in no orbital, as between the atoms. Most metals' empty p shells aren't projected on, so their neighbours' counts and shares take in part of that weight.", "The empty d shell of Sr is projected on for the shares, and not for the counts.", "The d shell of Sr is wide enough to take in part of the neighbours' states, so its weight in the filled states can be too high.", "These states are calculated without spin–orbit coupling, which would split Br 4p and Sn 5p.", "The remaining notes are on the crystal's structure and ground state.", "The gap of a halide in r²SCAN+rVV10 is typically 25 to 35% too narrow, by our tests.", "With spin–orbit coupling a gap in r²SCAN+rVV10 is usually too narrow, so it needn't be nearer the real one than the gap without."], "values": {"filled_shells": {"Sn 5s": {"electrons_per_atom": 1.9, "centre_eV": -4.73, "lower_mark_eV": -6.8, "upper_mark_eV": -0.1}, "Sn 5p": {"electrons_per_atom": 1.4, "centre_eV": null, "lower_mark_eV": null, "upper_mark_eV": -2.1}, "Br 4p": {"electrons_per_atom": 5.6, "centre_eV": -2.11, "lower_mark_eV": -3.2, "upper_mark_eV": -1.1}}, "shares_within_0.3_eV_of_the_valence_band_top_percent": {"Br 4p": 66, "Sn 5s": 28, "Sn 5p": 2, "Sr 4d": 2, "the rest": 2}, "shares_within_0.3_eV_of_the_conduction_band_bottom_percent": {"Sn 5p": 65, "Br 4p": 16, "Sr 4d": 2, "the rest": 17}, "shares_of_the_highest_filled_state_percent": {"Br 4p": 66, "Sn 5s": 27, "Sn 5p": 3, "Sr 4d": 1, "the rest": 3}, "shares_of_the_lowest_empty_state_percent": {"Sn 5p": 64, "Br 4p": 15, "Sn 5s": 1, "the rest": 20}}, "structure": {"cell": {"a": 13.033, "b": 12.995, "c": 7.563, "beta": 100.44}, "sites": [["Li", "8f", 0.174, 0.0838, 0.3143], ["Sr", "4e", 0, 0.4031, 0.25], ["Sn", "4e", 0, 0.7793, 0.25], ["Br", "8f", 0.1256, 0.4182, 0.6274], ["Br", "8f", 0.1281, 0.2379, 0.118], ["Br", "8f", 0.13, 0.0758, 0.6271]], "relaxed_in": "r²SCAN+rVV10", "starting_structure": "a calculated one from the Alexandria database"}, "ground_state": {"method": "r²SCAN+rVV10", "program": "our DFT code", "energy_above_hull_meV_per_atom": 57, "magnetic_order": "none"}, "notes_on_the_results": {"notes": ["Part of Sn 5p lies far down, among the s bands, which pull its lower mark down to −13.6 eV, and can pull its centre too, which comes out at −3.95 eV, so neither is given as a value."]}, "run_times": {"this_property": ["Our DFT code, r²SCAN+rVV10 single point with density of states, 2 runs (20 atoms, 36 k-points, 288-point k-mesh for the density of states): 91 s to 1.7 min each on 16 vCPUs (Intel Xeon).", "Of these, the runs added for the analysis of the shells (methods run: r²SCAN+rVV10) used 24 vCPU-minutes.", "Of these, the runs added for the analysis of the band edges (methods run: r²SCAN+rVV10) used 27 vCPU-minutes.", "A calculation may also rest on runs that weren't added for it."]}}